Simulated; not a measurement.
{"material": "amorphous In₆₀Sn₃₅Ga₅ oxide", "family": "amorphous oxide semiconductors", "design": {"base": "In", "second": "Sn", "second_percent": 35, "third": "Ga", "third_percent": 5, "fourth": null, "fourth_percent": 0}, "nominal_atomic_percent": {"Ga": 1.87, "In": 22.43, "O": 62.62, "Sn": 13.08}, "method": "One cell of this glass, which learned potentials quenched from the melt and DFT then relaxed. One cell's values scatter about the glass's. Springs kept the hot anions from pairing. So fast a quench leaves more disorder than a real glass has, and the composition may really crystallise or unmix. VASP then calculated the cells in r²SCAN+rVV10 at one k-point, without spin. A cell counts as relaxed if no force is over 0.15 eV/Å. A learned potential proposes how the ions follow a strain or a field, and directions in which it slides are pinned. That can leave one cell's modulus a fifth too high. The moduli are Voigt's averages, an upper bound. Neighbours are counted within 1.32 times the cation's usual distance to its three nearest anions, and their means are over the cations. The mean bond length averages each kind of bond's median. The formation energy is from the elements' crystals and molecules, whose runs had their own cutoff and k-meshes, with no correction. The electrons' responses are plain r²SCAN's. ε∞ is from our DFT code, by perturbation theory on a 3×3×3 mesh, with the cells as VASP had relaxed them. The ions' part of κ is VASP's, with Born charges from a finite field at one k-point. The spectrum is VASP's, of independent electrons on a 3×3×3 mesh, with the empty bands raised by HSE06's shift. Tauc's line is fitted where α is 30,000 to 200,000 per cm, and no gap is given where it ends well below the cells' lowest transitions. The index is at 633 nm, from our DFT code's ε∞, with that spectrum's dispersion.", "check_against_measurements": {"summary": "Against measurements on dense films and bulk glasses of oxides and oxynitrides, this method's mean error, and its root-mean-square error in a change, were: density 1% low and 5% (45 cases); Young's modulus 18% low and 21% (29 cases); index 1% high and 3% (34 cases); dielectric constant κ 3% low and 37% (76 cases); Tauc gap 13% low and 23% (31 cases, and 1 with no value). Over amorphous materials of all sorts, they were 1% high and 2% for 50 bond lengths, and 1% high and 13% for 53 coordination numbers. No formation energy or thermal conductivity was compared. Those cases had ε∞ from VASP's finite field at one k-point, so the index and κ with our DFT code's ε∞ haven't been compared with measurements.", "properties": {"density": {"bar": "met", "least_change_taken_as_resolved": "12%"}, "Young's modulus": {"bar": "missed, with an error in a change of 21% (23% among films), against a bar of 11% and 64% for predicting no change", "least_change_taken_as_resolved": "26%"}, "refractive index": {"bar": "missed, with an error in a change of 4.1% among films, against a bar of 3.5% and 19% for predicting no change", "least_change_taken_as_resolved": "7%"}, "dielectric constant κ": {"bar": "missed, with an error in a change of 37% (45% among films), against a bar of 15% and 90% for predicting no change", "least_change_taken_as_resolved": "57%"}, "mean bond length": {"bar": "missed, with an error in a change of 2.7% among films, against a bar of 2% and 22% for predicting no change", "least_change_taken_as_resolved": "4%"}, "mean coordination number": {"bar": "missed, with an error in a change of 13% (15% among films), against a bar of 10% and 69% for predicting no change", "least_change_taken_as_resolved": "17%"}}}, "atoms_in_the_cell": {"Ga": 2, "In": 22, "O": 62, "Sn": 13}, "density_g_per_cm3": 6.417, "youngs_modulus_gpa": 110.901, "mean_coordination": 5.351, "mean_bond_length_angstrom": 2.094, "formation_energy_ev_per_atom": -1.773, "static_dielectric_constant": 14.089, "refractive_index": 2.129, "tauc_gap_ev": 2.14, "bulk_modulus_gpa": 112.061, "shear_modulus_gpa": 41.534, "electronic_dielectric_constant": 4.251, "hse06_gap_between_levels_at_gamma_ev": 1.53, "failures": [], "structure_from_the_learned_potential": {"cubic_cell_side_angstrom": 11.052, "positions_angstrom": {"Ga": [[1.784, 10.438, 8.96], [5.828, 6.936, 2.075]], "In": [[9.92, 2.836, 5.804], [9.599, 8.269, 6.876], [11.012, 7.451, 10.042], [1.444, 4.323, 11.025], [9.679, 10.821, 9.317], [3.971, 1.783, 10.086], [7.374, 0.203, 6.54], [7.331, 2.956, 8.713], [0.321, 5.292, 3.235], [7.822, 3.529, 2.57], [6.606, 8.506, 4.804], [0.886, 10.933, 5.812], [0.581, 1.852, 2.915], [8.294, 9.092, 1.017], [3.33, 9.976, 3.502], [10.049, 5.135, 7.991], [4.369, 4.833, 7.308], [4.909, 9.549, 0.21], [3.536, 7.578, 8.665], [3.493, 6.907, 4.645], [8.623, 5.494, 10.935], [1.149, 10.404, 0.79]], "O": [[4.36, 0.613, 3.149], [11.0, 9.185, 5.387], [2.136, 5.36, 4.394], [4.407, 3.573, 4.765], [8.126, 7.404, 5.725], [1.662, 1.796, 5.863], [10.357, 0.222, 0.272], [7.185, 1.778, 3.766], [7.155, 4.381, 4.395], [4.311, 6.833, 0.77], [10.898, 3.219, 7.627], [3.163, 9.372, 1.312], [8.912, 10.218, 7.479], [10.904, 7.033, 7.934], [0.282, 3.448, 4.286], [5.851, 9.262, 6.679], [0.595, 8.444, 1.347], [1.445, 5.713, 1.55], [8.249, 4.781, 8.997], [3.567, 4.035, 0.727], [5.557, 3.243, 9.911], [5.999, 3.704, 7.16], [6.106, 0.054, 8.34], [5.244, 8.502, 9.548], [3.426, 1.203, 8.083], [4.656, 5.804, 3.136], [2.274, 3.046, 9.628], [9.501, 4.901, 5.918], [9.546, 9.636, 2.679], [8.326, 3.506, 0.543], [6.298, 8.649, 1.421], [2.085, 7.334, 10.242], [10.793, 5.249, 10.138], [4.27, 5.686, 9.168], [7.251, 7.089, 3.298], [10.211, 0.942, 4.811], [5.52, 1.006, 5.854], [0.666, 0.473, 7.929], [7.954, 9.935, 10.203], [10.408, 6.956, 3.981], [9.3, 7.393, 0.252], [9.52, 1.875, 2.423], [8.932, 1.76, 9.534], [2.538, 3.98, 6.966], [0.313, 9.5, 9.64], [8.006, 2.221, 6.572], [2.945, 10.354, 5.552], [4.747, 8.418, 3.909], [2.502, 2.847, 3.076], [7.724, 10.256, 4.759], [7.586, 0.082, 1.774], [2.109, 8.058, 3.427], [8.19, 7.721, 8.424], [9.304, 4.965, 2.784], [1.194, 10.842, 2.945], [0.415, 2.8, 0.963], [3.897, 6.746, 6.681], [3.073, 9.512, 8.082], [5.15, 0.562, 0.265], [6.638, 5.66, 0.787], [5.769, 3.049, 1.956], [2.403, 0.243, 10.463]], "Sn": [[5.886, 1.024, 2.102], [2.43, 7.448, 1.232], [9.682, 2.085, 0.348], [0.118, 8.694, 3.405], [6.9, 9.164, 8.626], [2.306, 3.476, 5.026], [4.379, 10.782, 6.986], [8.552, 5.963, 4.424], [4.13, 3.945, 2.704], [1.653, 2.344, 7.865], [5.049, 5.019, 10.829], [8.741, 0.292, 3.466], [6.263, 2.834, 5.374]]}}, "structure_relaxed_by_dft": {"cubic_cell_side_angstrom": 11.041, "positions_angstrom": {"Ga": [[1.774, 10.422, 8.943], [5.823, 6.937, 2.068]], "In": [[9.902, 2.835, 5.795], [9.588, 8.247, 6.879], [10.991, 7.445, 10.033], [1.447, 4.329, 11.003], [9.673, 10.816, 9.303], [3.966, 1.778, 10.065], [7.368, 0.198, 6.538], [7.318, 2.939, 8.711], [0.318, 5.284, 3.234], [7.812, 3.535, 2.566], [6.601, 8.496, 4.794], [0.883, 10.923, 5.793], [0.583, 1.853, 2.911], [8.29, 9.085, 1.018], [3.325, 9.966, 3.495], [10.037, 5.134, 7.98], [4.368, 4.83, 7.296], [4.904, 9.552, 0.196], [3.529, 7.564, 8.658], [3.487, 6.908, 4.645], [8.607, 5.494, 10.912], [1.155, 10.392, 0.795]], "O": [[4.347, 0.621, 3.127], [10.984, 9.171, 5.388], [2.133, 5.361, 4.391], [4.404, 3.558, 4.761], [8.112, 7.398, 5.723], [1.673, 1.79, 5.849], [10.353, 0.224, 0.278], [7.177, 1.782, 3.767], [7.142, 4.387, 4.396], [4.303, 6.816, 0.772], [10.887, 3.217, 7.615], [3.163, 9.363, 1.312], [8.901, 10.192, 7.473], [10.914, 7.025, 7.919], [0.28, 3.441, 4.286], [5.849, 9.243, 6.67], [0.588, 8.433, 1.345], [1.456, 5.698, 1.554], [8.234, 4.766, 8.98], [3.559, 4.021, 0.727], [5.552, 3.23, 9.906], [5.993, 3.695, 7.164], [6.093, 0.051, 8.343], [5.245, 8.474, 9.538], [3.418, 1.204, 8.064], [4.655, 5.803, 3.147], [2.267, 3.038, 9.618], [9.487, 4.897, 5.91], [9.545, 9.637, 2.678], [8.311, 3.5, 0.539], [6.29, 8.653, 1.412], [2.077, 7.324, 10.234], [10.771, 5.245, 10.132], [4.247, 5.665, 9.162], [7.258, 7.092, 3.282], [10.193, 0.938, 4.813], [5.508, 1.008, 5.849], [0.651, 0.477, 7.915], [7.946, 9.937, 10.196], [10.395, 6.95, 3.976], [9.286, 7.388, 0.262], [9.515, 1.88, 2.423], [8.927, 1.761, 9.525], [2.53, 3.983, 6.96], [0.303, 9.487, 9.627], [8.0, 2.213, 6.572], [2.945, 10.343, 5.544], [4.743, 8.417, 3.898], [2.494, 2.843, 3.071], [7.709, 10.248, 4.749], [7.583, 0.091, 1.767], [2.106, 8.045, 3.428], [8.197, 7.69, 8.438], [9.297, 4.961, 2.775], [1.196, 10.823, 2.961], [0.419, 2.805, 0.958], [3.892, 6.744, 6.675], [3.079, 9.498, 8.076], [5.152, 0.577, 0.256], [6.634, 5.646, 0.786], [5.759, 3.055, 1.954], [2.413, 0.236, 10.451]], "Sn": [[5.882, 1.033, 2.088], [2.427, 7.438, 1.233], [9.675, 2.088, 0.349], [0.118, 8.687, 3.407], [6.91, 9.136, 8.623], [2.304, 3.478, 5.022], [4.379, 10.767, 6.98], [8.541, 5.962, 4.42], [4.121, 3.947, 2.703], [1.651, 2.344, 7.851], [5.04, 5.003, 10.818], [8.733, 0.296, 3.465], [6.262, 2.835, 5.379]]}}, "run_times": ["r²SCAN response to a field in our DFT code, 4 runs (99 atoms): 28 to 35 s each on one H100."]}